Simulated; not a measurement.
{"formula": "Ni2NbSn", "space_group": "Fm-3m", "property": "the elastic constants, and the bulk, shear and Young's moduli, in a hybrid", "method": {"name": "small strains in a hybrid, starting from the crystal as relaxed in r²SCAN0", "program": "dft", "run_in": "r²SCAN0", "as_run": ["The DFT code strained the relaxed crystal in r²SCAN0. Its stresses are corrected for a coarse k-mesh by runs of r²SCAN. r²SCAN has next to no gap there, so that correction is rough. With unscreened exchange a metal's shear constants may be further off."], "in_general": "The crystal is strained slightly along each independent direction, in the hybrid that relaxed it and its own magnetic order. Each cell's atoms are relaxed on a coarse k-mesh, and r²SCAN's change of stress on a fine one corrects for that, except in a magnetic or correlated insulator, or where a strain nearly closes r²SCAN's gap. The moduli are Hill's means at 0 K. The DFT code relaxes the crystal and each strained cell's atoms, and gives the stresses. Our own scripts combine them and fit the constants.", "caveats": ["Those differ slightly, which adds to the error of any difference between the runs, and can by itself fail a check."]}, "caution": "Some of these results are doubtful; see the notes after them.", "values": {"bulk_modulus_in_GPa": 204, "shear_modulus_in_GPa": 68, "Young's_modulus_in_GPa": 183}, "structure": {"cell": {"a": 6.104}, "sites": [["Ni", "8c", 0.25, 0.25, 0.25], ["Nb", "4a", 0, 0, 0], ["Sn", "4b", 0.5, 0.5, 0.5]], "relaxed_in": "r²SCAN0", "starting_structure": "a measured one from the Crystallography Open Database"}, "notes_on_the_results": {"notes": ["The DFT code strained the relaxed crystal in r²SCAN0. Its stresses are corrected for a coarse k-mesh by runs of r²SCAN. r²SCAN has next to no gap there, so that correction is rough. With unscreened exchange a metal's shear constants may be further off.", "Elastic constants in GPa (atoms relaxed under strains of about 2%): C₁₁ = 252, C₁₂ = 180, C₄₄ = 104.", "A polycrystal, by Hill's mean: bulk modulus 204 GPa, shear modulus 67.8 GPa, Young's modulus 183 GPa, Poisson's ratio 0.35.", "With 512 k-points on the coarse mesh in place of 343, the bulk and shear moduli are 204 and 70.2 GPa, and single strains' stiffnesses move by up to 12%.", "Held at the hybrid's lattice and not its own, and with its atoms relaxed, r²SCAN gives a bulk modulus of 209 GPa and a shear modulus of 51.2 GPa."], "on_the_method": {"caveats": ["With 512 k-points on the coarse mesh in place of 343, the bulk and shear moduli are 204 and 70.2 GPa, and single strains' stiffnesses move by up to 12%."]}}, "run_times": {"this_calculation": ["r²SCAN relaxation in a fixed cell for the elastic constants (4 atoms, 17×17×17 k-mesh, 1 step): 18 s on 4 vCPUs (Intel Xeon).", "r²SCAN relaxation in a fixed cell for the elastic constants, 2 runs (4 atoms, 17×17×17 k-mesh): 13 s (1 step) and 39 s (3 steps) on 16 vCPUs.", "r²SCAN0 relaxation in a fixed cell for the elastic constants, 2 runs (4 atoms, 7×7×7 k-mesh, 3 steps): 87 s to 2.6 min each on 16 vCPUs (AMD EPYC).", "r²SCAN single point for the elastic constants, 4 runs (4 atoms): from 5 s to 8 s (both of those: 8×8×8 k-mesh) on 4 vCPUs (Intel Xeon), summing to 27 s.", "r²SCAN single point for the elastic constants, 2 runs (4 atoms, 17×17×17 k-mesh): 42 to 56 s each on 4 vCPUs (Intel Xeon).", "r²SCAN0 single point for the elastic constants, 2 runs (4 atoms, 8×8×8 k-mesh): 54 to 55 s each on 16 vCPUs (Intel Xeon).", "Together these used 2.0 vCPU-hours."]}}